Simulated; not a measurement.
{"series": "Guests put into the same voids of amorphous Ta₄₀W₃₅Si₂₅, in which only the guest changes", "guest": "Au", "host": "amorphous Ta₄₀W₃₅Si₂₅", "what": "One extra Au atom, put in turn into each cell's roomiest void and the roomiest that lies 4.5 Å or more from that, and the lowest way that was found out of the place in which it comes to rest. That can be the site of a host atom, which it has pushed away. These are single hops, often uphill or with neighbours moving too, and not a path across the film.", "method": "Plane-wave PAW DFT in our DFT code, in neutral cells at the host's own lattice, with a Gaussian smearing of 0.1 eV and no vibrational terms. r²SCAN relaxed the atoms to about 0.025 eV/Å, and ran climbing-image elastic bands to 0.06, at the one k-point (¼, ¼, ¼) and without the program's default test that a top has only one unstable direction. Its energies are single points with a search for lower electronic states, on a shifted 2×2×2 mesh, with a smooth cutoff centred on 510 eV, and are extrapolated to no smearing. PBEsol and RPBE have the same structures, scaled to the host's volume in that functional, with no relaxation or search of their own, so a very low barrier can come out negative. They start from r²SCAN's state, or for a foreign guest from V to Ni afresh, with a moment on it.", "search": "The learned potential PET-MAD-S 1.6 let the guest fall, up to six times, to any lower state that it found within 2 Å or behind a barrier under 0.3 eV. It then pulled it in up to 16 directions until it rested in a well 2 Å or more away, and relaxed up to six of those paths. r²SCAN ran up to four of the lowest. From r²SCAN's start, another learned potential then made bands to up to 32 points around the guest, and r²SCAN ran up to three of the lowest. Where r²SCAN met a lower start, both searches proposed again from there, for up to six rounds in all. r²SCAN's lowest band from the last start that moves the guest 1.8 Å or more is given, with any that ends in a well preferred. In 2 of the voids a like guest's result pointed to a much lower path or site, so its path, or its whole structure with this guest in its place, was tried too, with more rounds from any lower start. ", "definitions": "The solution energy is the cell's with the guest, less the host's and that of an atom of the guest's element. Where the host relaxed to a lower state once the guest was taken out, that state is the reference (host_settled_by_eV). The barrier is the path's top over its start, and the top over the element is the sum of those two. Any settling of the glass along the path counts in its top and end. An element's reference is its crystal, relaxed in each functional: face-centred cubic Au. A rate is (kT/h) exp(−barrier/kT), with that prefactor assumed, for a guest that is already at the start. It ignores the hop back, and so is no rate of diffusion. Neighbours lie within 0.45 Å of the sum of the two covalent radii. Charges and volumes are Bader's, and are null where the program warned of unstable basins at or beside the guest, and for Be, whose charges proved erratic. Moments are Hirshfeld's, and in a host that is otherwise no magnet a small one on the cell alone may be an artefact. atoms_near lists those within 3.6 Å of the guest, by their x, y and z from it in Å. band is at the one k-point, and gives each image's distance of the guest from its start in Å, and its energy in eV. Of the other bands, an unfinished one was usually stopped as too high, so its top is no saddle, and one to no well ends under 0.05 eV below its top. band's_warnings are the program's own codes. estimated_change_at_a_relaxed_volume_eV comes from the pressures and the bulk modulus, and isn't included in any value.", "lab_check": "This missed its check. It rests on three loose measurements of Cu's activation energy, with a mark of 25% on average. The last probably includes the energy of solution, and our mean top over the element is 58% under it. We found no value that we could use for amorphous Ta–N, Ta–Si–N, Ti–Si–N, W–N or a carbide. In 32 scored cases in metallic glasses the same barrier was on average 53% off, and too low in all. So these single hops' barriers and rates shouldn't be taken for those of long-range diffusion. No solution energy was checked.", "known_errors": "Sites differ, so in nitrides and carbides a case's mean solution energy has a standard error of about 0.24 eV (34% of its typical size), and its mean barrier one of 0.23 eV (18%). In other hosts those are 0.16 eV (26%) and 0.18 eV (16%). A missed path leaves a barrier too high, and a missed site leaves a solution energy too high and usually its barrier too low. A settling of the glass that no run exposed counts as binding, and leaves a solution energy too low. The later rounds of the search lowered the first round's top by over 0.1 eV in 161 of 791 voids. In 5% of hops the motion across the top is chiefly the host's, so the barrier of the guest's own step may differ. In 15 cases, a search twice as hard from another seed moved 90 solution energies by a mean of 0.24 eV (31% of their mean size): 22 down and 14 up by over 0.1 eV, and at worst by 2.0. It moved 88 barriers by a mean of 0.29 eV (22% of their mean size): 22 down and 24 up by over 0.1 eV, and at worst by 2.5. It moved those 15 cases' mean barriers by a mean of 0.16 eV (12% of their mean size). Going from the one k-point to the mesh moved 1309 barriers of voids and vacancies by a mean of 0.05 eV (5% of their mean size), and a 3×3×3 mesh then moved 16 voids' barriers by a mean of 0.02 eV (1% of their mean size). VASP's r²SCAN, on the same structures, differed from 23 barriers by a mean of 0.005 eV (0.5% of their mean size). The test of a top's order left 13 voids' barriers unchanged, 12 of them in metallic glasses. Three more, in trial cells of nitrides, gave no comparison, as the repeat found a lower start. No larger cell was tried.", "the_host": {"cells": "3 periodic cells with no surface, chosen from four or five for a low energy and no strong Bragg peak, though so small a cell can be partly ordered or demixed. Learned potentials quenched them from the melt (NEP89, under 1 GPa, at about 4 and 60 K/ps). The learned PET-MAD-S 1.6 annealed each briefly and kept whichever of 570 or more local disturbances, swaps of unlike atoms among them, lowered it, and r²SCAN relaxed it to about zero stress. Such a glass can still settle further, and a deposited film can be more porous, less pure or crystalline.", "atoms_in_a_cell": {"Si": 25, "Ta": 40, "W": 35}, "in_r²SCAN_without_spin": {"density_g_cm3": 14.7, "one_cell's_rough_bulk_modulus_GPa": 240, "states_at_the_Fermi_level_per_eV_and_atom": 0.52, "mean_Bader_charges_e": {"Si": -0.92, "Ta": 0.78, "W": -0.23}}}, "over_the_voids": {"solution_energy_eV": {"count": 6, "mean": {"r²SCAN": 1.09, "PBEsol": 0.89, "RPBE": 1.08}, "r²SCAN's_range": [0.74, 1.48], "r²SCAN's_standard_error": 0.13, "methods'_agreement_beyond_0.05_eV": {"on_each_member's_sign": {"agree": 6, "disagree": 0}, "on_each_pair's_order": {"agree": 12, "disagree": 0, "too_close_to_tell": 3}}}, "barrier_eV": {"count": 6, "mean": {"r²SCAN": 1.2, "PBEsol": 1.22, "RPBE": 1.08}, "r²SCAN's_range": [1.51], "r²SCAN's_standard_error": 0.08, "methods'_agreement_beyond_0.05_eV": {"on_each_member's_sign": {"agree": 6, "disagree": 0}, "on_each_pair's_order": {"agree": 9, "disagree": 3, "too_close_to_tell": 3}}}, "top_over_the_element_eV": {"count": 6, "mean": {"r²SCAN": 2.29, "PBEsol": 2.11, "RPBE": 2.16}, "r²SCAN's_range": [2.97], "r²SCAN's_standard_error": 0.19, "methods'_agreement_beyond_0.05_eV": {"on_each_member's_sign": {"agree": 6, "disagree": 0}, "on_each_pair's_order": {"agree": 14, "disagree": 0, "too_close_to_tell": 1}}}}, "voids": [{"cell": 1, "took_the_site_of_a_host_atom": "Si", "solution_energy_eV": {"r²SCAN": 0.96, "PBEsol": 0.83, "RPBE": 1.01}, "end_over_start_eV": {"PBEsol": 0.76, "RPBE": 0.64}, "log10_of_the_hop's_rate_per_s": {"100 °C": {"r²SCAN": 0.8, "PBEsol": 1.3, "RPBE": 3.2, "spread": 2.4}, "400 °C": {"r²SCAN": 6.4, "PBEsol": 6.7, "RPBE": 7.8, "spread": 1.4}}, "in_r²SCAN": {"start's_distance_from_the_void_Å": 2.0, "at_the_start": {"neighbours": {"Si": {"count": 2, "shortest_Å": 2.35, "mean_Å": 2.5}, "Ta": {"count": 5, "shortest_Å": 2.62, "mean_Å": 2.82}, "W": {"count": 2, "shortest_Å": 2.79, "mean_Å": 2.94}}, "charge_e": -1.36, "volume_Å³": 20.9, "moment_μB": 0.0}, "host_atoms_displaced_over_1_Å_at_the_start": {"Si": 1}, "rise_in_the_cell's_pressure_on_insertion_GPa": 2.37, "estimated_change_at_a_relaxed_volume_eV": {"solution_energy": -0.12, "barrier": -0.07}, "at_the_top": {"neighbours": {"Si": {"count": 2, "shortest_Å": 2.34, "mean_Å": 2.38}, "Ta": {"count": 3, "shortest_Å": 2.65, "mean_Å": 2.7}, "W": {"count": 3, "shortest_Å": 2.62, "mean_Å": 2.76}}, "charge_e": -1.58, "volume_Å³": 20.1, "moment_μB": 0.0}, "moving_most_across_the_top": "the guest", "at_the_end": {"neighbours": {"Si": {"count": 3, "shortest_Å": 2.35, "mean_Å": 2.54}, "Ta": {"count": 3, "shortest_Å": 2.63, "mean_Å": 2.7}, "W": {"count": 4, "shortest_Å": 2.61, "mean_Å": 2.84}}, "charge_e": -1.53, "volume_Å³": 19.5, "moment_μB": 0.0}, "jump_Å": 2.65, "neighbours_left_behind": 4, "other_atoms_that_moved_over_1_Å": ["Si 2.0"], "band": [[0.0, 0.0], [0.5, 0.2], [1.1, 0.38], [1.4, 0.55], [1.7, 0.77], [1.8, 0.69], [2.0, 0.48], [2.0, 0.73], [2.0, 0.82], [2.3, 0.98], [2.6, 0.89]], "other_bands'_tops_eV": ["2.21", "1.26 (unfinished)", "3.55 (unfinished)", "4.24 (unfinished)"], "moved_with_spin": false, "rise_in_the_cell's_pressure_from_start_to_top_GPa": 0.62}}, {"cell": 1, "took_the_site_of_a_host_atom": "Si", "solution_energy_eV": {"r²SCAN": 0.78, "PBEsol": 0.71, "RPBE": 0.85}, "barrier_eV": {"r²SCAN": 1.24, "PBEsol": 1.26, "RPBE": 1.14}, "top_over_the_element_eV": {"r²SCAN": 2.02, "PBEsol": 1.96, "RPBE": 2.0}, "end_over_start_eV": {"r²SCAN": 0.69, "PBEsol": 0.71, "RPBE": 0.68}, "log10_of_the_hop's_rate_per_s": {"100 °C": {"r²SCAN": -3.8, "PBEsol": -4.1, "RPBE": -2.6, "spread": 1.5}, "400 °C": {"r²SCAN": 3.9, "PBEsol": 3.7, "RPBE": 4.6, "spread": 0.9}}, "in_r²SCAN": {"start's_distance_from_the_void_Å": 2.0, "at_the_start": {"neighbours": {"Si": {"count": 1, "shortest_Å": 2.53, "mean_Å": 2.53}, "Ta": {"count": 5, "shortest_Å": 2.7, "mean_Å": 2.94}, "W": {"count": 4, "shortest_Å": 2.71, "mean_Å": 2.88}}, "charge_e": -1.21, "volume_Å³": 20.8, "moment_μB": 0.0, "atoms_near": "Si 0.84 -0.20 2.38; Ta -0.74 2.46 -0.84; W 0.88 0.83 -2.43; Ta 1.50 -2.16 0.68; W -1.93 -0.71 1.82; W 2.78 -0.29 -0.77; Si -1.22 -0.71 -2.57; Ta -1.60 -2.41 -0.56; Ta 2.10 2.23 -0.05; W -1.19 1.76 2.34; Ta 0.85 -2.28 -2.17"}, "host_atoms_displaced_over_1_Å_at_the_start": {"Si": 1}, "rise_in_the_cell's_pressure_on_insertion_GPa": 2.46, "estimated_change_at_a_relaxed_volume_eV": {"solution_energy": -0.13, "barrier": -0.04}, "at_the_top": {"neighbours": {"Si": {"count": 2, "shortest_Å": 2.5, "mean_Å": 2.66}, "Ta": {"count": 4, "shortest_Å": 2.57, "mean_Å": 2.93}, "W": {"count": 3, "shortest_Å": 2.64, "mean_Å": 2.89}}, "charge_e": -0.98, "volume_Å³": 20.8, "moment_μB": 0.0}, "moving_most_across_the_top": "the guest", "at_the_end": {"neighbours": {"Si": {"count": 3, "shortest_Å": 2.37, "mean_Å": 2.51}, "Ta": {"count": 5, "shortest_Å": 2.62, "mean_Å": 2.86}, "W": {"count": 2, "shortest_Å": 2.85, "mean_Å": 2.97}}, "charge_e": -1.3, "volume_Å³": 20.7, "moment_μB": 0.0}, "jump_Å": 2.15, "neighbours_left_behind": 6, "other_atoms_that_moved_over_1_Å": [], "band": [[0.0, 0.0], [0.1, 0.13], [0.5, 0.76], [1.1, 1.34], [1.6, 1.12], [2.0, 0.86], [2.1, 0.79]], "other_bands'_tops_eV": ["1.34", "1.34", "1.98 (unfinished)", "7.28 (unfinished)"], "moved_with_spin": false, "rise_in_the_cell's_pressure_from_start_to_top_GPa": 0.32}}, {"cell": 2, "solution_energy_eV": {"r²SCAN": 1.46, "PBEsol": 1.32, "RPBE": 1.44}, "barrier_eV": {"r²SCAN": 1.51, "PBEsol": 1.4, "RPBE": 1.27}, "top_over_the_element_eV": {"r²SCAN": 2.97, "PBEsol": 2.72, "RPBE": 2.71}, "end_over_start_eV": {"r²SCAN": 0.66, "PBEsol": 0.59, "RPBE": 0.54}, "log10_of_the_hop's_rate_per_s": {"100 °C": {"r²SCAN": -7.5, "PBEsol": -6.1, "RPBE": -4.3, "spread": 3.2}, "400 °C": {"r²SCAN": 1.8, "PBEsol": 2.6, "RPBE": 3.6, "spread": 1.8}}, "in_r²SCAN": {"start's_distance_from_the_void_Å": 0.4, "at_the_start": {"neighbours": {"Si": {"count": 2, "shortest_Å": 2.36, "mean_Å": 2.39}, "Ta": {"count": 5, "shortest_Å": 2.59, "mean_Å": 2.78}, "W": {"count": 3, "shortest_Å": 2.56, "mean_Å": 2.91}}, "charge_e": -1.68, "volume_Å³": 19.6, "moment_μB": 0.0, "atoms_near": "Si -0.49 1.43 -1.81; Si -1.66 -1.36 1.11; W -1.09 1.22 1.96; Ta 2.16 0.37 -1.38; Ta 1.02 -0.87 2.32; Ta -1.48 -1.15 -1.92; Ta 0.57 -2.71 -0.40; W 1.65 1.91 1.34; Ta -2.76 1.42 -0.43; W -0.53 3.25 0.24; Si 0.91 -1.66 -2.81"}, "host_atoms_displaced_over_1_Å_at_the_start": {}, "rise_in_the_cell's_pressure_on_insertion_GPa": 2.53, "estimated_change_at_a_relaxed_volume_eV": {"solution_energy": -0.13, "barrier": -0.07}, "at_the_top": {"neighbours": {"Si": {"count": 2, "shortest_Å": 2.41, "mean_Å": 2.44}, "Ta": {"count": 6, "shortest_Å": 2.58, "mean_Å": 2.9}, "W": {"count": 3, "shortest_Å": 2.71, "mean_Å": 3.15}}, "charge_e": -1.47, "volume_Å³": 20.8, "moment_μB": 0.0}, "moving_most_across_the_top": "the guest", "at_the_end": {"neighbours": {"Si": {"count": 1, "shortest_Å": 2.38, "mean_Å": 2.38}, "Ta": {"count": 7, "shortest_Å": 2.69, "mean_Å": 2.91}, "W": {"count": 3, "shortest_Å": 2.69, "mean_Å": 2.83}}, "charge_e": -1.59, "volume_Å³": 20.9, "moment_μB": 0.0}, "jump_Å": 2.02, "neighbours_left_behind": 4, "other_atoms_that_moved_over_1_Å": ["Si 2.0", "Ta 1.4"], "band": [[0.0, 0.0], [0.1, 0.12], [0.1, 0.45], [0.1, 0.79], [0.2, 1.06], [0.6, 1.43], [0.8, 1.49], [1.2, 1.33], [1.5, 1.05], [1.9, 0.75], [2.0, 0.65]], "other_bands'_tops_eV": ["2.24 (unfinished)", "2.74 (unfinished)", "2.90 (unfinished)"], "moved_with_spin": false, "rise_in_the_cell's_pressure_from_start_to_top_GPa": 0.55}}, {"cell": 2, "took_the_site_of_a_host_atom": "Si", "solution_energy_eV": {"r²SCAN": 1.48, "PBEsol": 1.27, "RPBE": 1.4}, "barrier_eV": {"r²SCAN": 1.24, "PBEsol": 1.26, "RPBE": 1.11}, "top_over_the_element_eV": {"r²SCAN": 2.72, "PBEsol": 2.54, "RPBE": 2.51}, "end_over_start_eV": {"r²SCAN": 0.95, "PBEsol": 1.05, "RPBE": 0.9}, "log10_of_the_hop's_rate_per_s": {"100 °C": {"r²SCAN": -3.9, "PBEsol": -4.1, "RPBE": -2.1, "spread": 2.0}, "400 °C": {"r²SCAN": 3.8, "PBEsol": 3.7, "RPBE": 4.8, "spread": 1.1}}, "in_r²SCAN": {"start's_distance_from_the_void_Å": 1.5, "at_the_start": {"neighbours": {"Si": {"count": 1, "shortest_Å": 2.37, "mean_Å": 2.37}, "Ta": {"count": 7, "shortest_Å": 2.7, "mean_Å": 2.89}, "W": {"count": 2, "shortest_Å": 2.61, "mean_Å": 2.84}}, "charge_e": -1.49, "volume_Å³": 21.1, "moment_μB": 0.0, "atoms_near": "Si 0.56 -0.55 -2.24; W 0.80 2.25 1.05; Ta -1.58 -1.93 1.03; Ta 0.71 -0.29 2.64; Ta -2.01 -0.90 -1.83; Ta 2.54 0.87 -1.16; Ta -2.27 1.77 -0.58; Ta 2.05 -2.04 0.70; W 0.12 -2.80 -1.26; Ta 0.08 1.91 -2.45; Si 3.02 0.26 1.56; Si -3.50 -0.11 0.64"}, "host_atoms_displaced_over_1_Å_at_the_start": {"Si": 1}, "rise_in_the_cell's_pressure_on_insertion_GPa": 2.44, "estimated_change_at_a_relaxed_volume_eV": {"solution_energy": -0.13, "barrier": -0.12}, "at_the_top": {"neighbours": {"Si": {"count": 1, "shortest_Å": 2.37, "mean_Å": 2.37}, "Ta": {"count": 6, "shortest_Å": 2.6, "mean_Å": 2.98}, "W": {"count": 1, "shortest_Å": 2.52, "mean_Å": 2.52}}, "charge_e": -1.35, "volume_Å³": 21.3, "moment_μB": 0.0, "atoms_near": "Si -1.52 1.79 0.31; W 2.32 0.37 -0.93; Ta -2.17 -0.63 1.28; Ta 1.71 -1.78 1.08; Ta -1.54 0.14 -2.29; Si 0.71 -0.34 2.89; Si 1.15 -1.76 -2.22; Ta 0.27 2.38 2.17; Ta -0.53 -3.17 -0.47; Si 0.29 2.20 -2.42; Ta 2.78 0.82 1.67; Si -2.80 -1.82 -1.13"}, "moving_most_across_the_top": "the guest", "at_the_end": {"neighbours": {"Si": {"count": 2, "shortest_Å": 2.33, "mean_Å": 2.38}, "Ta": {"count": 6, "shortest_Å": 2.57, "mean_Å": 2.9}, "W": {"count": 2, "shortest_Å": 2.69, "mean_Å": 2.99}}, "charge_e": -1.66, "volume_Å³": 21.4, "moment_μB": 0.0}, "jump_Å": 3.24, "neighbours_left_behind": 7, "other_atoms_that_moved_over_1_Å": ["Si 1.8"], "band": [[0.0, 0.0], [0.3, 0.25], [1.1, 0.52], [1.5, 0.3], [1.8, 0.81], [2.3, 1.28], [3.0, 1.08], [3.2, 1.01], [3.5, 0.98], [3.4, 1.05], [3.2, 0.99]], "band's_warnings": ["neb_end_point"], "other_bands'_tops_eV": ["1.28", "1.28", "2.18 (unfinished)", "2.18 (unfinished)"], "moved_with_spin": false, "rise_in_the_cell's_pressure_from_start_to_top_GPa": 0.99}}, {"cell": 3, "doubts": ["Some of these results are doubtful; see the notes after them."], "solution_energy_eV": {"r²SCAN": 0.74, "PBEsol": 0.41, "RPBE": 0.68}, "barrier_eV": {"r²SCAN": 1.16, "PBEsol": 1.24, "RPBE": 1.22}, "top_over_the_element_eV": {"r²SCAN": 1.9, "PBEsol": 1.65, "RPBE": 1.89}, "end_over_start_eV": {"r²SCAN": 1.0, "PBEsol": 1.13, "RPBE": 1.07}, "log10_of_the_hop's_rate_per_s": {"100 °C": {"r²SCAN": -2.8, "PBEsol": -3.8, "RPBE": -3.5, "spread": 1.0}, "400 °C": {"r²SCAN": 4.4, "PBEsol": 3.9, "RPBE": 4.0, "spread": 0.5}}, "host_settled_by_eV": {"r²SCAN": 0.33}, "in_r²SCAN": {"start's_distance_from_the_void_Å": 1.1, "at_the_start": {"neighbours": {"Si": {"count": 2, "shortest_Å": 2.65, "mean_Å": 2.71}, "Ta": {"count": 5, "shortest_Å": 2.61, "mean_Å": 2.77}, "W": {"count": 2, "shortest_Å": 2.89, "mean_Å": 2.99}}, "charge_e": -1.33, "volume_Å³": 21.0, "moment_μB": 0.0, "atoms_near": "Ta -2.52 0.52 0.48; Si 1.26 2.26 0.58; Ta 1.35 1.22 -1.95; Ta 0.44 -1.64 2.06; Ta 0.40 -2.55 -0.84; Si -0.95 2.49 -0.77; W 2.76 -0.85 0.23; Si -2.17 -1.54 -1.42; W -1.51 0.82 -2.57; Ta -0.37 1.67 2.67; Si 1.95 0.46 2.71"}, "host_atoms_displaced_over_1_Å_at_the_start": {"Ta": 1}, "rise_in_the_cell's_pressure_on_insertion_GPa": 1.97, "estimated_change_at_a_relaxed_volume_eV": {"solution_energy": -0.11, "barrier": 0.0}, "at_the_top": {"neighbours": {"Si": {"count": 2, "shortest_Å": 2.3, "mean_Å": 2.38}, "Ta": {"count": 5, "shortest_Å": 2.68, "mean_Å": 2.86}, "W": {"count": 2, "shortest_Å": 2.67, "mean_Å": 2.75}}, "charge_e": -1.66, "volume_Å³": 21.6, "moment_μB": 0.0}, "moving_most_across_the_top": "Ta, 2.7 Å from the guest", "at_the_end": {"neighbours": {"Si": {"count": 2, "shortest_Å": 2.33, "mean_Å": 2.4}, "Ta": {"count": 5, "shortest_Å": 2.67, "mean_Å": 2.85}, "W": {"count": 3, "shortest_Å": 2.58, "mean_Å": 2.84}}, "charge_e": -1.71, "volume_Å³": 21.0, "moment_μB": 0.0}, "jump_Å": 2.29, "neighbours_left_behind": 3, "other_atoms_that_moved_over_1_Å": ["Si 2.1", "Ta 1.4", "Ta 1.3"], "band": [[0.0, 0.0], [0.0, 0.12], [0.1, 0.19], [0.2, 0.21], [0.2, 0.11], [0.7, 0.54], [1.2, 0.85], [1.6, 0.95], [2.0], [2.2, 0.96], [2.3, 0.86]], "other_bands'_tops_eV": ["1.04", "1.15", "2.16 (unfinished)", "2.16 (unfinished)", "4.24 (unfinished)"], "moved_with_spin": false, "rise_in_the_cell's_pressure_from_start_to_top_GPa": 0.01}, "notes_on_the_results": {"doubts": ["The host settled by 0.3 eV around this guest, so its cell is no longer quite the one that other guests met."]}}, {"cell": 3, "solution_energy_eV": {"r²SCAN": 1.12, "PBEsol": 0.82, "RPBE": 1.1}, "barrier_eV": {"r²SCAN": 1.15, "PBEsol": 1.29, "RPBE": 1.03}, "top_over_the_element_eV": {"r²SCAN": 2.27, "PBEsol": 2.11, "RPBE": 2.13}, "end_over_start_eV": {"r²SCAN": -0.01, "PBEsol": 0.12, "RPBE": -0.06}, "log10_of_the_hop's_rate_per_s": {"100 °C": {"r²SCAN": -2.7, "PBEsol": -4.5, "RPBE": -1.0, "spread": 3.5}, "400 °C": {"r²SCAN": 4.5, "PBEsol": 3.5, "RPBE": 5.4, "spread": 1.9}}, "in_r²SCAN": {"start's_distance_from_the_void_Å": 0.5, "at_the_start": {"neighbours": {"Si": {"count": 3, "shortest_Å": 2.42, "mean_Å": 2.57}, "Ta": {"count": 5, "shortest_Å": 2.61, "mean_Å": 2.93}, "W": {"count": 3, "shortest_Å": 2.76, "mean_Å": 2.9}}, "charge_e": -1.34, "volume_Å³": 19.7, "moment_μB": 0.0, "atoms_near": "Si 1.17 -0.66 -2.02; Si 0.95 -0.28 2.35; Ta -1.54 -0.48 2.05; Ta -0.23 1.67 -2.07; Si 1.25 1.98 1.42; W -1.71 -0.95 -1.94; Ta 1.71 -2.12 0.56; W -1.18 2.48 0.83; W 2.50 1.41 -1.06; Ta -1.12 -2.98 -0.11; Ta -3.18 1.09 -0.36; Si -3.23 -1.38 0.03"}, "host_atoms_displaced_over_1_Å_at_the_start": {"Si": 1}, "rise_in_the_cell's_pressure_on_insertion_GPa": 2.2, "estimated_change_at_a_relaxed_volume_eV": {"solution_energy": -0.11, "barrier": -0.12}, "at_the_top": {"neighbours": {"Si": {"count": 2, "shortest_Å": 2.46, "mean_Å": 2.55}, "Ta": {"count": 5, "shortest_Å": 2.64, "mean_Å": 2.98}, "W": {"count": 3, "shortest_Å": 2.66, "mean_Å": 2.81}}, "charge_e": -1.24, "volume_Å³": 20.4, "moment_μB": 0.0}, "moving_most_across_the_top": "Si, 2.5 Å from the guest", "at_the_end": {"neighbours": {"Si": {"count": 1, "shortest_Å": 2.5, "mean_Å": 2.5}, "Ta": {"count": 5, "shortest_Å": 2.65, "mean_Å": 2.83}, "W": {"count": 3, "shortest_Å": 2.73, "mean_Å": 2.8}}, "charge_e": -1.28, "volume_Å³": 20.6, "moment_μB": 0.0}, "jump_Å": 2.17, "neighbours_left_behind": 6, "other_atoms_that_moved_over_1_Å": ["Si 2.4"], "band": [[0.0, 0.0], [0.1, 0.05], [0.3, 0.01], [0.5, 0.09], [0.7, 0.35], [0.8, 0.99], [1.0, 1.14], [1.4, 1.25], [1.9, 0.35], [2.1, 0.13], [2.2, 0.05]], "other_bands'_tops_eV": ["1.25", "1.86", "1.57 (unfinished)", "1.86 (unfinished)", "2.48 (unfinished)", "3.22 (unfinished)"], "moved_with_spin": false, "rise_in_the_cell's_pressure_from_start_to_top_GPa": 1.05}}], "run_times": ["a search for paths on the learned potential PET-MAD-S 1.6 (101 atoms): 3,330 s on 16 vCPUs (AMD EPYC).", "r²SCAN relaxations and elastic bands in our DFT code, for a guest in a void, 20 runs (101 atoms): 27 to 94 s each on one H100.", "searches for saddles and their ends with a learned potential, and not DFT, 8 runs (101 atoms): 29 to 138 s each on one shared H100.", "a search for paths on the learned potential PET-MAD-S 1.6, 4 runs (101 atoms): 984 to 1,878 s each on 4 vCPUs (AMD EPYC).", "searches for lower electronic states, and single points in r²SCAN, PBEsol and RPBE, in our DFT code, 8 runs (100 to 101 atoms): 42 to 129 s each on one H100.", "r²SCAN relaxation of an element's crystal in our DFT code (1 atoms): 7 s on 8 vCPUs (AMD EPYC).", "PBEsol relaxation of an element's crystal in our DFT code (1 atoms): 7 s on 8 vCPUs (AMD EPYC).", "RPBE relaxation of an element's crystal in our DFT code (1 atoms): 7 s on 8 vCPUs (AMD EPYC).", "searches for lower electronic states, and single points in r²SCAN, PBEsol and RPBE, in our DFT code, 2 runs (100 atoms): 38 to 43 s each on one H200."]}